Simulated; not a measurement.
{"material": "amorphous B₆₇H₂₄N₉ at 1.426 g/cm³", "nominal_atomic_percent": {"B": 67.0, "H": 24.0, "N": 9.0}, "how_its_cells_were_made": "Learned potentials (NEPs) cooled 6 melts of about 121 atoms (starting temperature 2300 to 2800 K) at 5 to 22 K/ps, at the stated density. Of several coolings of each, the amorphous one of lowest energy was annealed by the learned potential PET-MAD. The amorphous ones were 6 from NEP89. VASP, in r²SCAN+rVV10 without spin, then relaxed each glass's atoms at 0 K. Springs hindered gas molecules from forming while it was hot. The density is an input. So fast a quench leaves far more dangling bonds than a real film has, and the composition may really crystallise or unmix.", "cells": 5, "density": {"method": "It's an input.", "g_per_cm3": 1.43}, "pressure": {"method": "The static pressure at that density, in r²SCAN+rVV10 by our DFT code.", "known_error": "It was within 1.5 GPa of VASP's in 19 films. It depends on the quench, and isn't a prediction of a deposited film's stress.", "gpa": -1.2}, "thermal_conductivity": {"method": "Calculated by the harmonic theory of Allen and Feldman, in r²SCAN+rVV10 without spin, by our plane-wave PAW DFT code. That relaxed each cell's atoms again at its volume, to 0.003 eV/Å, and found its force constants by perturbation theory, at 500 eV and the k-point (¼, ¼, ¼). They were interpolated to 4×4×4 wavevectors, with the long-ranged forces of the Born charges. Those forces are left out in cells 4 and 5, where the filled and empty levels at that k-point, which may be a defect's, lie within 0.5 eV, and the levels there are smeared by 0.05 eV. A mode's diffusivity sums its couplings to the others by the heat flux, and we gave that sum's delta function a Gaussian's standard deviation of 2 to 2.1 meV, which is four spacings of the lower half of the modes. The modes have Bose–Einstein statistics, and the structure is frozen at every temperature. Anharmonicity, the long free paths of sound waves, any electrons' heat and a film's interfaces are left out.", "known_error": "It failed its check, and can read far too low. For 17 films of silicon nitride, silicon and carbon at room temperature, it gave a median 0.7 of the measured value, and 0.4 to 1.0 for eight in ten. It told them apart no better than one constant does. Hydrogenated silicon came out at a third of the measured value, and a bulk diamond-like carbon at under a tenth. Three carbon films read 0.8 to 1.5 at room temperature, and 0.4 to 0.9 at 100 K.", "numerical_tests": "In tests on ten networks' cells, more k-points moved the value at 300 K by 1% or less, and the Born charges' forces by up to 3%. Twice the atoms raised silicon's by 11%. VASP's force constants, with our own sum, agreed within about 1% in one cell.", "cautions": ["Some of these results are doubtful; see the notes after them."], "at_300_k_w_per_m_k": 0.626, "its_standard_error_over_the_cells": 0.02, "by_cell_at_300_k_w_per_m_k": {"1": 0.57, "2": 0.613, "3": 0.625, "4": 0.719, "5": 0.603}, "thermal_diffusivity_at_300_k_mm2_per_s": 0.365, "by_temperature_w_per_m_k": {"100 K": 0.244, "150 K": 0.364, "200 K": 0.469, "250 K": 0.556, "300 K": 0.626, "400 K": 0.725, "500 K": 0.787, "600 K": 0.827}, "notes_on_the_results": {"cautions": ["In every cell, halving or doubling the Gaussian changes the value at 100 K by 13 to 19%."]}}, "minimum_thermal_conductivity": {"method": "Cahill and Pohl's formula, for comparison, with the speeds of sound from Voigt's averages of VASP's r²SCAN+rVV10 elastic constants. For those a learned potential proposed how the ions follow a strain.", "known_error": "For 17 films, the value at 300 K was a median 0.75 of the measured one, and 0.55 to 1.5 for eight in ten. It told them apart no better than one constant does.", "longitudinal_and_transverse_speeds_km_per_s": [7.92, 4.89], "at_300_k_w_per_m_k": 1.5, "at_high_temperature_w_per_m_k": 2.1}, "thermodynamics": {"method": "Our harmonic sums over the same r²SCAN+rVV10 modes of our DFT code, at constant volume.", "known_error": "They weren't checked against measurements. They leave out anharmonicity, expansion, the glass transition and the configurational entropy.", "heat_capacity_j_per_g_k": {"100 K": 0.216, "150 K": 0.436, "200 K": 0.696, "250 K": 0.96, "300 K": 1.2, "400 K": 1.59, "500 K": 1.86, "600 K": 2.06}, "vibrational_entropy_at_300_k_j_per_k_and_mole_of_atoms": 6.85, "zero_point_energy_mev_per_atom": 160.0}, "vibrations": {"method": "Our sums over the same harmonic r²SCAN+rVV10 modes and Allen–Feldman diffusivities of our DFT code, with the cells pooled. A participation ratio is 1 where all atoms share a mode's energy equally.", "known_error": "They weren't checked against measurements. In four cells of various glasses, VASP's wavenumbers agreed within about 5 cm⁻¹ (root mean square). So small a cell describes the lowest band poorly, and overstates a localised mode's participation ratio.", "columns": ["per cent of the modes", "their mean diffusivity in mm²/s", "per cent of the conductivity at 300 K", "their mean participation ratio at Γ", "per cent of the infrared intensity at Γ, by the Born charges of cells 1, 2 and 3"], "by_wavenumber_per_cm": {"0 to 200": [5.1, 1.061, 34.3, 0.35, 1.6], "200 to 400": [11.2, 0.473, 29.2, 0.35, 3.1], "400 to 600": [18.0, 0.267, 19.6, 0.36, 5.5], "600 to 800": [22.1, 0.19, 11.8, 0.36, 7.2], "800 to 1000": [22.5, 0.115, 4.4, 0.24, 8.4], "1000 to 1200": [8.0, 0.068, 0.6, 0.11, 11.7], "1200 to 1400": [3.7, 0.055, 0.1, 0.07, 27.1], "1400 to 1600": [1.1, 0.051, 0.0, 0.05, 16.2], "1600 to 1800": [0.2, 0.009, 0.0, 0.02, 3.1], "1800 to 2000": [0.3, 0.004, 0.0, 0.01, 3.5], "2000 to 2200": [0.3, 0.005, 0.0, 0.01, 2.2], "2400 to 2600": [1.4, 0.002, 0.0, 0.01, 3.7], "2600 to 2800": [5.2, 0.003, 0.0, 0.01, 4.9], "2800 to 3000": [0.1, 0.0, 0.0, 0.01, 0.1], "3000 to 3200": [0.1, 0.0, 0.0, 0.01, 0.2], "3200 to 3400": [0.2, 0.0, 0.0, 0.01, 0.2], "3400 to 3600": [0.5, 0.0, 0.0, 0.01, 1.4], "3600 to 3800": [0.1, 0.0, 0.0, 0.01, 0.0]}}, "dielectric_response": {"method": "Perturbation theory in r²SCAN+rVV10 by our DFT code, on a shifted 2×2×2 mesh, with the ions' part from the harmonic modes at Γ. One soft mode can dominate that part in a cell, so these are medians over cells 1, 2 and 3.", "known_error": "These weren't checked against measurements, and defect levels in a quenched cell's gap can inflate them. In 16 cells the electronic constant was a median 7% above that of a method in VASP, and the static one 11%.", "electronic_dielectric_constant": 4.72, "static_dielectric_constant": 6.05, "mean_born_charges_e": {"B": 0.32, "H": -0.13, "N": -1.97}}, "notes_on_the_results": {"remarks": ["One melt gave no relaxation. The relaxation stalled."]}, "run_times": ["r²SCAN+rVV10 relaxation, perturbation theory with a field and Allen–Feldman sums in our DFT code, 3 runs (120 to 122 atoms): 657 to 786 s each on 16 vCPUs (AMD EPYC).", "r²SCAN+rVV10 relaxation, perturbation theory and Allen–Feldman sums in our DFT code, 2 runs (120 to 122 atoms): 547 to 567 s each on 16 vCPUs (AMD EPYC)."]}